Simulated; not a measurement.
{"formula": "Ba2SmInTe5", "space_group": "Cmc2_1", "property": "relaxed structure and ground state", "method": {"name": "r²SCAN0", "program": "our DFT code", "in_general": "The crystal is relaxed with density functional theory in our DFT code, a plane-wave PAW code, using r²SCAN0, a hybrid of r²SCAN with a quarter of exact exchange, with spin. DFT starts from a learned potential's guess (PET-MAD or PET-OMat) where that lies near the starting structure, and from the starting structure too where the guess goes far. A few collinear magnetic orders are tried wherever a moment survives, and the relaxation keeps the starting symmetry unless such an order lowers it. All this is at 0 K, for perfectly ordered crystals, without zero-point energy, spin–orbit coupling, a Hubbard U or long-range dispersion forces. Here r²SCAN relaxes each crystal first and searches its magnetic orders. r²SCAN0 then relaxes it again on a coarser k-mesh, and its energy is corrected to the usual mesh by the change that r²SCAN shows between the two. In HSE06, where we tested it, that leaves an error of about 2 meV per atom in an insulator, and up to 20 in a metal. Where both functionals give a crystal no moments and a gap of over 0.15 eV, and r²SCAN shows that the coarser mesh displaces its structure, that is corrected in the same way.", "caveats": ["Sm's empty 4f level may really lie below the conduction band, and narrow the gap.", "r²SCAN0 is meant for wide gaps. In our tests, those that it put under 5 eV were 0.8 eV too wide on average.", "Holding 4f in the core can leave false steps in formation energy against La and Lu, which keep it in the valence. We haven't measured them in r²SCAN0. A frozen 4f shell overstates the lanthanides' contraction. In our r²SCAN tests against measured cells, insulators' volumes were typically 2% too large with Pr or Nd and 1 to 2% too small with Dy to Tm, against 0.5% too large with Y, La or Lu.", "Spin–orbit coupling, which is left out, may narrow this gap. In our tests on 257 tellurides, pooled over methods from PBE and r²SCAN to hybrids and G₀W₀, it took 0.2 eV off the gap in the median, and up to 0.6.", "Our PAW files hold the 4f electrons of Sm in the core, as those of a trivalent ion, so its 4f moments and levels are left out unless a method treats that shell by name."]}, "notes": ["Sm is calculated as trivalent, with its 4f electrons held in the core, so their moment and levels are left out. Its PAW file is pslibrary's, regenerated by Quantum ESPRESSO 7.5's atomic code with an added f projector that was set by agreement with VASP."], "structure": {"cell": {"a": 4.578, "b": 20.507, "c": 14.332}, "sites": [["Ba", "4a", 0, 0.1188, 0], ["Ba", "4a", 0, 0.129, 0.3643], ["Sm", "4a", 0, 0.2087, 0.662], ["In", "4a", 0, 0.4426, 0.2481], ["Te", "4a", 0, 0.048, 0.6342], ["Te", "4a", 0, 0.2918, 0.0166], ["Te", "4a", 0, 0.3113, 0.3164], ["Te", "4a", 0, 0.3564, 0.6799], ["Te", "4a", 0, 0.4968, 0.9166]], "relaxed_in": "r²SCAN0", "starting_structure": "a measured one from the Crystallography Open Database", "before_relaxation": {"space_group": "Cmc2_1", "cell": {"a": 4.535, "b": 20.151, "c": 14.086}, "sites": [["Ba", "4a", 0, 0.1184, 0], ["Ba", "4a", 0, 0.1293, 0.3657], ["Sm", "4a", 0, 0.2089, 0.6646], ["In", "4a", 0, 0.444, 0.2475], ["Te", "4a", 0, 0.0476, 0.631], ["Te", "4a", 0, 0.2924, 0.0178], ["Te", "4a", 0, 0.3107, 0.3205], ["Te", "4a", 0, 0.3584, 0.6809], ["Te", "4a", 0, 0.496, 0.9199]]}}, "values": {"volume_Å3_per_atom": 37.37, "density_g_per_cm3": 5.81, "band_gap_eV": 2.28, "least_direct_gap_eV": 2.28, "magnetic_order_without_4f_moments": "none"}, "measured": ["Measured at 153 K: a = 4.535 Å, b = 20.151 Å and c = 14.086 Å (Yin et al., Inorganic Chemistry, 2012; COD 4330902). The relaxed volume is 4.5% larger. In the measured cell, the relaxed fractional coordinates put every atom within 0.07 Å of its measured place."], "notes_on_the_results": {"notes": ["Relaxed Ba₂SmInTe₅: space group Cmc2_1, 18 atoms in the primitive cell, 37.37 Å³ per atom, 5.81 g/cm³", "Neighbours: Ba1 and Ba2 have 8 Te at 3.48 to 4.21 Å [more Te from 4.90 Å]. Sm has 6 Te at 3.04 to 3.32 Å [SmTe₆ octahedron, angles 85 to 95°]. In has 4 Te (1 at 2.72, 2 at 2.82 and 1 at 2.86 Å) [InTe₄ tetrahedron, angles 97 to 119°]. Te1 has 2 In at 2.82 Å (109° apart), 1 Sm at 3.32 Å and 2 Ba at 3.92 and 4.21 Å. Te2 has 2 Sm at 3.10 Å (95° apart) and 3 Ba at 3.56 Å. Te3 has 1 In at 2.86 Å, 2 Sm at 3.21 Å and 3 Ba (2 at 3.77 and 1 at 3.80 Å). Te4 has 1 Sm at 3.04 Å and 4 Ba (2 at 3.48 and 2 at 3.51 Å). Te5 has 1 In at 2.72 Å and 4 Ba (2 at 3.53 and 2 at 3.59 Å).", "Formation energy: −1.730 eV per atom, from bcc Ba (space group Im-3m), rhombohedral Sm (space group R-3m), tetragonal In (space group I4/mmm) and trigonal Te (space group P3_121).", "Holding 4f in the core can leave false steps in formation energy against La and Lu, which keep it in the valence. We haven't measured them in r²SCAN0. A frozen 4f shell overstates the lanthanides' contraction. In our r²SCAN tests against measured cells, insulators' volumes were typically 2% too large with Pr or Nd and 1 to 2% too small with Dy to Tm, against 0.5% too large with Y, La or Lu. Sm's empty 4f level may really lie below the conduction band, and narrow the gap.", "Magnetism: no moments. Sm's 4f moment is left out, since its 4f electrons are held in the core.", "r²SCAN had relaxed the crystal to 37.59 Å³ per atom.", "Band gap (r²SCAN0): 2.28 eV, direct, at Γ. Spin–orbit coupling, which is left out, may narrow this gap. In our tests on 257 tellurides, pooled over methods from PBE and r²SCAN to hybrids and G₀W₀, it took 0.2 eV off the gap in the median, and up to 0.6. On this structure r²SCAN's gap is 1.11 eV, and direct. r²SCAN0 is meant for wide gaps. In our tests, those that it put under 5 eV were 0.8 eV too wide on average."]}, "run_times": {"this_calculation": ["The learned potential PET-OMat, first guess at the structure, which DFT may not use (18 atoms): 9 s on 4 vCPUs (AMD EPYC).", "Our DFT code, r²SCAN single point, 2 runs (18 atoms): 26 s (10 k-points) and 49 s (20 k-points, spin-polarised) on 4 vCPUs (AMD EPYC).", "Our DFT code, r²SCAN single point (18 atoms, 80 k-points): 37 s on 16 vCPUs (Intel Xeon).", "Our DFT code, r²SCAN relaxation, 2 runs (18 atoms): 20 s (20 k-points, 7 steps) and 32 s (81 k-points, 3 steps) on 16 vCPUs (AMD EPYC).", "Our DFT code, r²SCAN0 relaxation (18 atoms, 10 k-points, 6 steps): 7.9 min on 32 vCPUs (AMD EPYC).", "Our DFT code, r²SCAN single point with band energies (18 atoms, 20 k-points, bands at 26 k-points): 32 s on 16 vCPUs (AMD EPYC).", "Our DFT code, r²SCAN single point with band energies (18 atoms, 20 k-points, bands at 4 k-points): 52 s on 4 vCPUs (AMD EPYC).", "Our DFT code, r²SCAN0 single point (18 atoms, 24 k-points): 3.0 min on 32 vCPUs (AMD EPYC).", "Together these used 6.5 vCPU-hours."]}}